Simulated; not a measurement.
{"formula": "SrLaAgTe3", "space_group": "P2_1/m", "property": "effective masses", "method": {"name": "r²SCAN+rVV10 without spin–orbit coupling or phonons, as the bare bands' conductivity masses, averaged over each edge's carriers at 300 K", "program": "The DFT code and BoltzTraP2 26.3.1", "known_error": "In our tests against HSE06 with spin–orbit coupling, r²SCAN's mean masses were 8% off for the electrons of 12 semiconductors and 13% off for the holes of nine, which were mostly too light."}, "notes": ["A carrier's mass is the harmonic mean over directions.", "The distance to the next band is the least at one k-point, among the states within 0.1 eV of the edge.", "Spin–orbit coupling on its heavy atoms can change the masses markedly.", "Coordinates of k are in the reciprocal axes of the conventional cell.", "The remaining notes are on the crystal's structure and ground state.", "r²SCAN+rVV10 puts Cu's and Ag's filled d levels too high, so such a compound's gap is typically 0.6 to 1.1 eV too narrow, and can close.", "With spin–orbit coupling a gap in r²SCAN+rVV10 is usually too narrow, so it needn't be nearer the real one than the gap without."], "caution": "The crystal's structure or ground state is in some doubt; see the notes after the results.", "structure": {"cell": {"a": 9.247, "b": 4.5, "c": 9.975, "beta": 102.93}, "sites": [["Ag", "2e", 0.0811, 0.25, 0.0774], ["Sr", "2e", 0.1874, 0.25, 0.7402], ["La", "2e", 0.6767, 0.25, 0.6704], ["Te", "2e", 0.0883, 0.25, 0.3659], ["Te", "2e", 0.5722, 0.25, 0.3354], ["Te", "2e", 0.7572, 0.25, 0.9958]], "relaxed_in": "r²SCAN+rVV10", "starting_structure": "a calculated one from the Open Quantum Materials Database"}, "values": {"electron_mass_mₑ": 0.49, "electron_masses_by_direction_mₑ": {"along b": 0.31, "at 2° from a": 0.37, "at 2° from the normal to the ab plane": 6.8}, "electron_density_of_states_mass_mₑ": 0.75, "effective_density_of_conduction_states_at_300_K_per_cm3": 1.6e+19, "conduction_bottom_at": "zone-boundary point k = (0, 0, 0.5)", "distance_to_the_next_conduction_band_eV": 0.43, "hole_mass_mₑ": 0.82, "hole_masses_by_direction_mₑ": {"along b": 0.29, "at 5° from the normal to the bc plane": 5.1, "at 5° from c": 19}, "hole_density_of_states_mass_mₑ": 2.4, "effective_density_of_valence_states_at_300_K_per_cm3": 9.3e+19, "valence_top_at": "Γ", "distance_to_the_next_valence_band_eV": 0.15}, "ground_state": {"method": "r²SCAN+rVV10", "program": "dft", "energy_above_hull_meV_per_atom": 26, "magnetic_order": "none"}, "notes_on_the_results": {"notes": ["The remaining notes are on the crystal's structure and ground state.", "The crystal's relaxation moved far from the starting structure."]}, "run_times": {"this_property": ["r²SCAN+rVV10 single point with band energies, 6 runs (12 atoms, 60 k-points): from 15 s (bands at 46 k-points) to 77 s (bands at 320 k-points) on 16 vCPUs, summing to 3.2 min.", "BoltzTraP2, band interpolation and Boltzmann transport (12 atoms, 5 bands, 694 irreducible k-points): 26 s on 4 vCPUs (AMD EPYC).", "Together these used 53 vCPU-minutes."]}}